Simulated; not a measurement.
{"step": "CH2NCCH* → CH2NCC* + H*", "face": "NiSi(111)", "about": "Part of a network of reactions for the thermal atomic layer deposition of NiSi on itself. The slab was cut from the crystal at rev-vdW-DF2's lattice (a = 5.156, b = 3.364, c = 5.600 Å), and is 8.2 Å thick, with its lowest 57% of atoms held and Ni and Si outermost. In rev-vdW-DF2 it had the lowest surface energy, by only 1 to 3%, of 39 endings of 9 low-index faces that aren't polar, each in its smallest cell, at chemical potentials midway between those of the film's equilibria with its two neighbouring solids. In rev-vdW-DF2's tests of this slab with Cl, CO and an adatom, a finer k-mesh than the energies' moved an energy of adsorption by up to 0.01 eV (0.8%), a wider cell (where the site was the same) by 0.009 eV (0.7%), and more held layers by 0.03 eV (2.3%), where the percentages are of those energies' mean size.", "method": "Plane-wave PAW DFT in our DFT code. rev-vdW-DF2 made the structures and vibrations, from starts that learned potentials proposed, and r²SCAN+rVV10, optB88-vdW and RPBE are single points on those structures. optB88-vdW is close kin to rev-vdW-DF2, so their agreement shows little, and RPBE has no dispersion, so it binds large fragments too weakly. A star marks what is adsorbed. Each fragment is alone in its cell on a clean face, where a film that grows is crowded and rough. Energies are electronic, with no zero-point energy unless they say so. The slab is Ni42Si48, with its lowest 51 atoms held, in a cell of 1.16 nm² by 25 Å, with a dipole correction. Its k-mesh is 2×2 shifted for structures and 3×3 shifted for energies, which are extrapolated from a Gaussian smearing of 0.2 eV. Each energy had a search for lower electronic states. rev-vdW-DF2's also tested for a magnet, and the other methods have spin only where it found one. Wavenumbers are with the slab held still, so by the reduced mass the stretch of a bond to one of its atoms is too low, by up to about half where that atom is much the lighter. Reactants and products are each at their lowest found, and apart, from runs that aren't among those timed here. Free molecules and solids were relaxed in rev-vdW-DF2 too, in cells and meshes of their own, and each method has one cutoff for them and the slab. Atoms count as bonded within 1.22 times the sum of their covalent radii plus 0.1 Å, and hollows of different stacking aren't told apart.", "search": "The learned potential PET-MAD began 18 scans and 40 guesses with the bonds half made, and refined the lowest, which it also tried at 24 other places. Another learned potential climbed from 32 copies of the lowest tops. DFT tried 1 of the lowest paths, and a lower one may exist. Moves between sites and conformers are taken to be faster than the step. One calculator jumped between all these structures, which is the likely cause of any warning on its trajectory's energy.", "known_errors": ["Against 15 barriers of small molecules on Ru, Rh, Ir and NiAl, derived from measurements (three are those of functionals that match molecular beams, one of them RPBE), the mean absolute error was 0.41 eV (46% of the mean size) in rev-vdW-DF2, 0.50 (55%) in r²SCAN+rVV10, 0.35 (39%) in optB88-vdW and 0.16 (18%) in RPBE. On average rev-vdW-DF2 put the 7 from the gas 0.56 eV (77%) too low, the 5 splittings on the surface 0.29 eV (31%) too low and the 3 recombinations 0.28 eV (22%) too high. In rev-vdW-DF2, 29 differences between them of over 0.2 eV (0.87 on average) were 58% off, and 86% had the right sign. So rev-vdW-DF2 missed our pass mark (0.2 eV and 25%, with differences under 50% off and 85% right in sign). RPBE met it. Trends between faces are barely tested. No measured case had a halogen, a precursor or a large ligand, or was on Mo or a silicide.", "A random 162 steps were searched again on PET-MAD alone, about three times as hard and from another seed. In rev-vdW-DF2 its top was over 0.1 eV lower (about 14% of a typical barrier) in 24, and that much higher in 11. Only 10 of the lower ones were converged saddles that lead to the products, and those were at most 0.5 eV lower.", "As a test of the program alone, VASP made r²SCAN+rVV10 single points on the same structures for 1099 steps of smaller fragments without spin. Its barriers differed from our DFT code's by a mean 0.004 eV (0.6% of their mean size), and by at most 0.03."], "outcome": "The top is a saddle that was converged on DFT's forces, with a negative curvature along its mode. DFT relaxations from its two sides gave the structures before and after it. Those could stop at 0.05 eV/Å, so either may be a shelf and no true minimum.", "top_above_the_reactants_eV": {"rev-vdW-DF2": 1.67, "r²SCAN+rVV10": 1.67, "optB88-vdW": 1.69, "RPBE": 1.72, "range": "0.05 eV, 3% of their mean size (0.02 eV without RPBE)"}, "top_above_the_free_molecule_eV": {"rev-vdW-DF2": -2.08, "r²SCAN+rVV10": -2.57, "optB88-vdW": -1.93, "RPBE": -0.84, "range": "1.73 eV, 93% of their mean size (0.64 eV without RPBE)", "signs": "agree"}, "reaction_energy_eV": {"rev-vdW-DF2": 0.4, "r²SCAN+rVV10": 0.3, "optB88-vdW": 0.39, "RPBE": 0.6, "range": "0.30 eV, 71% of their mean size (0.10 eV without RPBE)", "signs": "agree"}, "rates": {"about": "By transition-state theory, at kT/h over the highest in free energy of the top and the two sides, with no tunnelling, diffusion or count of equivalent paths. Where two fragments meet, a constant is per site, and is to be multiplied by both coverages. The adsorbate's atoms vibrate harmonically on a rigid slab, with imaginary modes and those under 50 cm⁻¹ raised to that, which understates the entropy of what is loosely bound.", "°C": [200, 300, 400], "forward": {"rev-vdW-DF2_zero_point_change_to_the_top_eV": -0.15, "rev-vdW-DF2_prefactor_over_the_top_at_300_°C_per_s": "1.1e+13", "log10_rate_constant_per_s": {"rev-vdW-DF2": [-3.3, -0.4, 1.7], "r²SCAN+rVV10": [-3.3, -0.4, 1.7], "optB88-vdW": [-3.5, -0.5, 1.5], "RPBE": [-3.8, -0.8, 1.3], "range": [0.5, 0.4, 0.4], "range_without_RPBE": [0.2, 0.1, 0.2]}}, "backward": {"rev-vdW-DF2_zero_point_change_to_the_top_eV": -0.07, "rev-vdW-DF2_prefactor_over_the_top_at_300_°C_per_s": "1.3e+13", "log10_rate_constant_per_s": {"rev-vdW-DF2": [0.3, 2.6, 4.2], "r²SCAN+rVV10": [-0.9, 1.6, 3.4], "optB88-vdW": [-0.1, 2.3, 3.9], "RPBE": [1.8, 3.9, 5.3], "range": [2.7, 2.3, 1.9], "range_without_RPBE": [1.2, 1.0, 0.8]}}, "from_the_gas": {"about": "Of an ideal gas that is trapped at every collision, and then either leaves or takes this step, on 15 sites a nm².", "collisions_per_site_and_s_at_10_Pa": [11000.0, 10000.0, 9300.0], "log10_chance_per_collision": {"rev-vdW-DF2": [0.0, 0.0, 0.0], "r²SCAN+rVV10": [0.0, 0.0, 0.0], "optB88-vdW": [0.0, 0.0, 0.0], "RPBE": [0.0, 0.0, -0.2], "range": [0.0, 0.0, 0.2], "range_without_RPBE": [0.0, 0.0, 0.0]}}}, "in_rev-vdW-DF2": {"apart": {"CH2NCCH*": "C to 1 Ni and 1 Si; C to 2 Si; N to 1 Si; C to 1 Si", "CH2NCC*": "C to 1 Ni and 2 Si; C to 1 Si; N to 1 Si; C to 1 Ni", "H*": "H to 1 Si"}, "along_the_path": {"before": {"eV_against_the_top_on_the_structures_mesh": -1.19, "parting_C1–H2_Å": 1.1, "bonded": "C to 1 Ni and 1 Si; C to 1 Si (×2); N to 1 Si"}, "top": {"eV_against_the_top_on_the_structures_mesh": 0.0, "parting_C1–H2_Å": 1.85, "bonded": "C to 1 Ni and 1 Si; H to 1 Ni; C to 1 Si (×2); N to 1 Si"}, "after": {"eV_against_the_top_on_the_structures_mesh": -0.06, "parting_C1–H2_Å": 2.34, "bonded": "C to 1 Ni and 1 Si; H to 1 Ni and 1 Si; C to 1 Si (×2); N to 1 Si"}}, "at_the_top": {"bonds_to_the_slab_Å": {"C1–Si(s)": [1.84], "C1–Ni(s)": [1.96], "H2–Ni(s)": [1.52], "C3–Si(s)": [1.9], "N4–Si(s)": [1.82], "C5–Si(s)": [1.99]}, "own_bonds_Å": {"C1–C3": 1.35, "C3–N4": 1.42, "N4–C5": 1.47, "C5–H6": 1.1, "C5–H7": 1.1}, "bader_charge_e": -2.81, "bader_charges_e": {"C1": -0.89, "H2": -0.11, "C3": -0.3, "N4": -1.3, "C5": -0.28, "H6": 0.04, "H7": 0.05}, "work_function_eV": {"clean": 4.92, "with_it": 4.71}, "d_band_centre_of_the_bonded_atoms_when_clean_eV": -1.9, "largest_move_of_a_slab_atom_Å": 1.11, "wavenumbers_cm-1": "662i 225 273 322 386 413 456 490 518 554 711 743 888 1011 1142 1185 1387 1444 1717 2945 3003", "structure_Å": "C1 0.00 0.00 0.57; H2 -1.75 -0.45 0.96; C3 0.69 -1.12 0.91; N4 0.12 -2.37 1.24; C5 1.04 -3.43 1.70; H6 0.47 -4.20 2.23; H7 1.80 -3.01 2.38; Ni(s) -1.71 0.43 -0.28; Si(s) 0.48 1.50 -0.38; Si(s) 2.18 -1.10 -0.27; Si(s) -0.64 -2.96 -0.31; Si(s) 1.95 -4.22 0.11"}}, "notes": ["No barrier was sought between the gas and its adsorbed state."], "notes_on_the_results": {"doubts": ["The top moves an atom of the slab by 1.11 Å, so it doesn't simply lie on the face as that was cut."]}, "run_times": ["a search for a fragment's poses with the learned potential PET-MAD (97 atoms): 501 s on 16 vCPUs (AMD EPYC).", "a search for a step's saddles with the learned potential PET-MAD (97 atoms): 1,034 s on 16 vCPUs (Intel Xeon).", "rev-vdW-DF2 search for a saddle and its ends in our DFT code, with the learned potential PET-MAD choosing the steps (97 atoms): 407 s on 16 vCPUs (AMD EPYC).", "rev-vdW-DF2 relaxation of a slab in our DFT code (90 atoms): 40 s on 16 vCPUs (AMD EPYC).", "rev-vdW-DF2 single point on a slab in our DFT code, with a search for lower electronic states, 3 runs (90 to 97 atoms): 27 to 299 s each on 16 vCPUs (AMD EPYC).", "r²SCAN+rVV10 single point on a slab in our DFT code, with a search for lower electronic states, 2 runs (90 to 97 atoms): 126 to 603 s each on 16 vCPUs (AMD EPYC, Intel Xeon).", "optB88-vdW single point on a slab in our DFT code, with a search for lower electronic states, 2 runs (90 to 97 atoms): 44 to 185 s each on 16 vCPUs (AMD EPYC, Intel Xeon).", "RPBE single point on a slab in our DFT code, with a search for lower electronic states, 2 runs (90 to 97 atoms): 29 to 48 s each on 16 vCPUs (AMD EPYC).", "searches for saddles and their ends with a learned potential, and not DFT (97 atoms): 6 s on one shared H100.", "rev-vdW-DF2 force constants of an adsorbate by finite differences in our DFT code, 2 runs (97 atoms): 282 to 748 s each on 16 vCPUs (AMD EPYC, Intel Xeon)."]}